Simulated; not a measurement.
{"formula": "La3CoGe3", "space_group": "C2/m", "property": "electric field gradients and quadrupole couplings", "method": {"name": "r²SCAN", "program": "dft", "known_error": "In our tests on 74 crystals, none a known magnet or with a U, 83 quadrupole couplings lay typically 10% from the measured ones, but small ones can be far off, and in four salts with nearly degenerate d orbitals Fe's Mössbauer splittings were mostly 1.6 to 3 times too large."}, "notes": ["The gradients are for atoms at rest. Vzz is the tensor's principal value of largest size. A coupling is the size of eQVzz/h, for the isotope's tabulated quadrupole moment Q (Stone, IAEA, INDC(NDS)-0833, 2021). A site's number counts its element's sites in the structure's order.", "The gradients are those of the magnetic state, whose order, uneven filling of the orbitals or slight distortion can give a site a gradient or an asymmetry that the structure's symmetry forbids. Where it makes a site's atoms differ, the largest is given. An NQR line leaves out the hyperfine field of that order, which would split it.", "The remaining notes are on the crystal's structure and ground state.", "r²SCAN puts the magnetic metals Cr, Fe and Co too low in energy beside many of their compounds, so one that has been made can seem unstable, most of all where that element is among its competing phases.", "r²SCAN can give a metal moments that are too large, or that the real one lacks, and can choose the wrong order."], "structure": {"cell": {"a": 11.494, "b": 4.41, "c": 14.516, "beta": 111.27}, "sites": [["La", "4i", 0.0328, 0, 0.3874], ["La", "4i", 0.1027, 0, 0.9198], ["La", "4i", 0.2484, 0, 0.2281], ["Co", "4i", 0.2668, 0, 0.5917], ["Ge", "4i", 0.3377, 0, 0.4523], ["Ge", "4i", 0.3906, 0, 0.9239], ["Ge", "4i", 0.4453, 0, 0.757]], "relaxed_in": "r²SCAN", "starting_structure": "a calculated one from the Alexandria database"}, "values": {"sites": {"La1": {"Vzz_1e21_V_per_m2": 6.6, "asymmetry": 0.59, "isotope": "139La", "quadrupole_coupling_size_MHz": 32.9, "highest_NQR_line_MHz": 6.79}, "La2": {"Vzz_1e21_V_per_m2": -3.72, "asymmetry": 0.62, "isotope": "139La", "quadrupole_coupling_size_MHz": 18.5, "highest_NQR_line_MHz": 3.81}, "La3": {"Vzz_1e21_V_per_m2": -5.26, "asymmetry": 0.39, "isotope": "139La", "quadrupole_coupling_size_MHz": 26.2, "highest_NQR_line_MHz": 5.52}, "Co": {"Vzz_1e21_V_per_m2": -4.99, "asymmetry": 0.4, "Vzz_axis": "at 74° to its shortest bond (to Ge)", "isotope": "59Co", "quadrupole_coupling_size_MHz": 50.7, "highest_NQR_line_MHz": 10.7}, "Ge1": {"Vzz_1e21_V_per_m2": 8.23, "asymmetry": 0.5, "isotope": "73Ge", "quadrupole_coupling_size_MHz": 39.0, "highest_NQR_line_MHz": 6.37}, "Ge2": {"Vzz_1e21_V_per_m2": -11.4, "asymmetry": 0.44, "isotope": "73Ge", "quadrupole_coupling_size_MHz": 54.2, "highest_NQR_line_MHz": 8.89}, "Ge3": {"Vzz_1e21_V_per_m2": 11.6, "asymmetry": 0.22, "isotope": "73Ge", "quadrupole_coupling_size_MHz": 54.8, "highest_NQR_line_MHz": 9.1}}}, "ground_state": {"method": "r²SCAN", "program": "dft", "energy_above_hull_meV_per_atom": 58, "magnetic_order": "antiferromagnetic"}, "notes_on_the_results": {"notes": ["By Löwdin's projections, Co's d orbitals hold 7.75 electrons, and dxy + dx²−y² − (dxz + dyz)/2 − dz² is −0.18, with z along the axis of Vzz. These counts move charge from anions to cations, so they compare only between sites with like neighbours, and to about 0.03 electron. A positive imbalance makes Vzz more positive, but uneven p orbitals, which aren't counted, often outweigh it.", "At La1, La2, La3, Ge1, Ge2 and Ge3, a coarser mesh of k-points may change the gradient by up to a quarter, or by 0.04 × 10²¹ V/m² where it is small."]}, "run_times": {"this_property": ["r²SCAN single point with electric field gradients (28 atoms, 144 k-points, spin-polarised): 1.9 min on 32 vCPUs (AMD EPYC).", "r²SCAN single point with electric field gradients (28 atoms, 80 k-points, spin-polarised): 1.8 min on 16 vCPUs (AMD EPYC).", "r²SCAN single point (28 atoms, 144 k-points, spin-polarised): 2.7 min on 32 vCPUs (AMD EPYC).", "Together these used 2.9 vCPU-hours."]}}